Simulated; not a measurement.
{"formula": "RbHSeO4", "space_group": "P1", "property": "band gap under pressure", "method": {"name": "r²SCAN, from cells of slightly less and more volume with the shape and atoms relaxed, at 0 K", "program": "dft", "known_error": "In our tests of r²SCAN on nine mostly stiff crystals without moments, the gap's dE/d ln V was on average 1.0 eV from the measured one and its dE/dP 7 meV per GPa, though a soft crystal's error per GPa can be many times that."}, "notes": ["The remaining notes are on the crystal's structure and ground state.", "The gap in r²SCAN is typically 20 to 30% too narrow, by our tests."], "structure": {"cell": {"a": 4.617, "b": 7.559, "c": 10.604, "alpha": 69.17, "beta": 78, "gamma": 89.4}, "sites": [["Rb", "1a", 0, 0, 0], ["Rb", "1a", 0.1477, 0.3322, 0.3402], ["Rb", "1a", 0.5763, 0.761, 0.6707], ["H", "1a", 0.1231, 0.3748, 0.6787], ["H", "1a", 0.4371, 0.3845, 0.9862], ["H", "1a", 0.7098, 0.7003, 0.356], ["Se", "1a", 0.2726, 0.8432, 0.3348], ["Se", "1a", 0.5848, 0.2514, 0.6674], ["Se", "1a", 0.8719, 0.507, 0.0056], ["O", "1a", 0.038, 0.6936, 0.8786], ["O", "1a", 0.0446, 0.7368, 0.2797], ["O", "1a", 0.1022, 0.3446, 0.0611], ["O", "1a", 0.1042, 0.9061, 0.461], ["O", "1a", 0.288, 0.3599, 0.7325], ["O", "1a", 0.4807, 0.0121, 0.2083], ["O", "1a", 0.4957, 0.6669, 0.4095], ["O", "1a", 0.5061, 0.1931, 0.5445], ["O", "1a", 0.6279, 0.069, 0.7991], ["O", "1a", 0.6509, 0.4052, 0.9317], ["O", "1a", 0.6622, 0.5526, 0.1316], ["O", "1a", 0.8641, 0.4133, 0.6079]], "relaxed_in": "r²SCAN", "starting_structure": "a measured one from the Crystallography Open Database"}, "values": {"gap_slope_with_pressure_meV_per_GPa": 53.8, "gap_slope_with_log_volume_eV": -1.06, "least_direct_gap_slope_with_log_volume_eV": -1.06, "hydrostatic_bulk_modulus_GPa": 19.6}, "ground_state": {"method": "r²SCAN", "program": "dft", "energy_above_hull_meV_per_atom": 0, "band_gap_eV": 4.66, "magnetic_order": "none"}, "notes_on_the_results": {"notes": ["With 2% less and more volume (steps of 0.02 in ln V), and the shape and atoms relaxed, the pressure changes by +0.42 and −0.37 GPa, which is a bulk modulus of 19.6 GPa. Each 1% of volume changes a by 0.26%, b by 0.42% and c by 0.33%, and the angles too.", "The r²SCAN gap changes by +21 meV when squeezed and by −21 meV when stretched, so dE/d ln V is −1.06 eV and dE/dP is 53.8 meV per GPa.", "The gap stays direct, so the least direct gap has nearly the same slope."]}, "run_times": {"this_property": ["r²SCAN relaxation in a fixed cell, 11 runs (21 atoms, 135 k-points): from 39 s (2 steps) to 2.0 min (6 steps) on 16 vCPUs (AMD EPYC), summing to 15 min.", "r²SCAN single point with band energies, 3 runs (21 atoms, 30 k-points, bands at 85 k-points): 20 to 23 s each on 16 vCPUs (AMD EPYC), summing to 64 s.", "Together these used 4.3 vCPU-hours."]}}